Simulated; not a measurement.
{"formula": "Sr3SnO", "space_group": "Pm-3m", "property": "optical response and colour of a metal", "method": {"name": "r²SCAN+rVV10", "program": "dft", "known_error": "In our tests on 21 metals, its reflectance near 633 nm missed the measured one by 4 percentage points in the median, but by 19 to 28 in copper, TiN and AuAl₂, and in an earlier test by 38 in VN."}, "notes": ["The spectrum is that of independent particles, without local fields or spin–orbit coupling. The free electrons' damping isn't calculated, but taken as 0.1 eV. The transitions between bands are smeared by 0.1 eV, and their lifetimes, which would smooth peaks and dips, are left out.", "A reflectance is a flat surface's at normal incidence, and the colour is that of its mirror reflection in daylight. They and ε are means over polarisations. The film is free-standing and has that mean ε, and the sunlight is AM1.5G. The sphere is far smaller than the wavelength, and a value for a range is a mean over photon energy."], "caution": "Some of these results are doubtful; see the notes after them.", "values": {"unscreened_plasma_energy_of_free_electrons_eV": null, "lowest_plasmon_eV": null, "interband_onset_eV": null, "reflectance_percent": {"450 nm": 37, "550 nm": 34, "633 nm": 33, "650 nm": 33}, "permittivity_at_633_nm": {"ε1": 8.7, "ε2": 7.9}, "interband_ε2": {"0.5 eV": 7.9, "0.75 eV": 6.6, "1 eV": 7.0, "1.25 eV": 7.3, "1.5 eV": 7.5, "2 eV": 8.0, "3 eV": 11, "5 eV": 5.7}, "colour_CIELAB": {"L*": 65, "a*": 0, "b*": -4, "C*": 4}, "sunlight_absorbed_by_an_opaque_piece_percent": 65, "daylight_through_a_10_nm_film_percent": 43, "absorption_of_a_small_sphere_in_water_um2_per_um3": {"400 to 700 nm": 12, "700 to 1350 nm": 4.5}, "mean_interband_ε2_from_800_to_2500_nm": 7.1}, "structure": {"cell": {"a": 5.122}, "sites": [["Sr", "3c", 0, 0.5, 0.5], ["Sn", "1a", 0, 0, 0], ["O", "1b", 0.5, 0.5, 0.5]], "relaxed_in": "r²SCAN+rVV10", "starting_structure": "a calculated one from the Materials Project"}, "ground_state": {"method": "r²SCAN+rVV10", "program": "dft", "energy_above_hull_meV_per_atom": 0, "magnetic_order": "none"}, "notes_on_the_results": {"notes": ["In this method it is a semimetal, whose few free carriers depend on how the Fermi level is smeared. Their plasma energy comes out about 0.2 eV, which is too rough to count as a value, and the plasmon gets none either.", "Up to 8 eV, the mean ε₂ of the transitions between bands has a local peak of 11 at 2.9 eV. It is already over 1 at 0.3 eV, the lowest energy that is looked at, so no onset is given.", "Between 0.5 and 5 eV, a small sphere of it in water absorbs with its most prominent peak at 4.68 eV, where its cross-section for each volume is 78 μm² per μm³ and ε is −0.92 + 5.1i. The sphere's plasmon needs ε₁ near −3.5 and a small ε₂.", "The remaining notes are on the crystal's structure and ground state.", "The ground state's bands, in r²SCAN+rVV10, touch or overlap only slightly, and that functional can close a real gap."]}, "run_times": {"this_property": ["r²SCAN+rVV10 single point with independent-particle optics (5 atoms, 500 k-points, 53 empty bands): 3.7 min on 4 vCPUs (AMD EPYC)."]}}